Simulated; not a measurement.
{"material": "A free film of tetragonal (P4₂/nmc) Hf0.5Zr0.5O2 with (112) faces, 8 layers of cations thick, at its crystal's own lattice, with 1 × (O replaced by NH) on each face of the cell", "series": ["A free film of tetragonal (P4₂/nmc) Hf0.5Zr0.5O2 with (112) faces, 8 layers of cations thick, at its crystal's own lattice, with both faces ended alike. What changes is the ending.", "A free film of a compound in the phase tetragonal (P4₂/nmc) with (112) faces, 8 layers of cations thick, at its crystal's own lattice, with 1 × (O replaced by NH) on each face of the cell. What changes is the compound.", "A free film of Hf0.5Zr0.5O2 with faces that come from the fluorite cube's {110}, 8 layers of cations thick, at its crystal's own lattice, with 1 × (O replaced by NH) on each face of the cell. What changes is the phase and its face.", "A free film of tetragonal (P4₂/nmc) Hf0.5Zr0.5O2 with (112) faces, 8 layers of cations thick, at its crystal's own lattice, with n × (O replaced by NH) on each face of the cell. What changes is the number n."], "method": "Plane-wave PAW DFT in VASP 6.6.1, with static nuclei and a 600 eV cutoff, on a neutral periodic film of Hf8Zr8O30N2H2 with 14 Å of vacuum and a dipole correction. It was cut from the crystal's r²SCAN+rVV10 structure (indexed on a cell of 3.580, 3.580 and 5.181 Å at 90.0°, 90.0° and 90.0°), with a face of 5.062 × 7.243 Å at 90.0°. Hf and Zr fill alternate planes, which cross the film. Energies are on a 2×1 k-mesh that is shifted off Γ. Levels are on a 2×2 one with Γ, which can miss a band's edge, and so are HSE06's energies, as differences from r²SCAN+rVV10's. One-shot HSE06 is HSE06's energy and levels on r²SCAN+rVV10's orbitals, without self-consistency. There is no vibrational energy, substrate or electrode. The learned potential PET-MAD, with an electrostatic term of ours, relaxed 429 arrangements of a face on 1 cut of the crystal, with the inside held, and then 48 whole films. It also relaxed 13 starts made from the forms that like films take at another thickness or strain, in a smaller cell or in a like compound, or from its own with Hf and Zr exchanged. This film comes from such a start. With steps from PET-MAD, r²SCAN+rVV10 relaxed 9 structures, and this is the lowest that keeps the phase. The others ended +0.00, +0.07, +0.11, +0.25, +0.25, +0.30, -0.30 and +0.36 eV from it. No larger cell was searched, and no other phase unless this film or a like one fell into it. Every atom was free, with no symmetry. The other functionals' values are single points on that structure and on its crystal's. By our own marks, a film keeps its phase if at most a twentieth of its middle layers' bonds break, as few are new, and as vectors they lie within 0.3 Å of the crystal's on average, and keep 40% of the differences between their lengths. A bond that moves by over 1.2 Å counts as broken.", "known_errors": ["We have no measured energy for this sort of ending.", "The crystals' ionisation energies in HSE06, one-shot or self-consistent, against 9 from photoemission on oxides and GaN: 7% off on average (our mark is 10%), and 3 are too large in size; the changes between them are 71% off (mark 50%), and 24 of 27 go the right way. This missed our marks.", "A search with twice the effort, from another seed, found a lower form, by over 0.02 J/m², in 3 of 34 films with an ending or moved ions that keep their phase. The largest gain was 0.09 J/m², or 8% of their mean surface energy.", "The records give the forms so found, but a film with no such start may have missed as much.", "With hydrogen on the faces, the levels depend on which of several nearly tied arrangements is lowest. In 33 of our first 94 watered films with several forms, those within 0.1 eV of each other differed by over 0.5 eV in the vacuum's step, and by up to 1.9 eV, or 30% of an ionisation energy.", "In PBEsol, Quantum ESPRESSO's energies for each area differ from VASP's by 1.1% on average, in 82 of our bare films.", "On average over the 306 of our bare Hf0.5Zr0.5O2 films that had both, one-shot HSE06 differs from self-consistent HSE06 by 0.2% in the energy for each area, +0.05 eV (+0.6%) in the ionisation energy and +0.13 eV (+2.4%) in the gap."], "doubts": ["Some of these results are doubtful; see the notes after them."], "thickness_at_the_crystal's_density_nm": 1.45, "r²SCAN+rVV10_phase": "Of the 96 bonds that its middle has as cut, it has broken 2, and it has made 0 new. As vectors they lie 0.20 Å from the crystal's, and have 93% of the differences between their lengths. The coordination there is 6.6. So it keeps its phase. It is only metastable, as another film that was found lies 0.30 eV a cell (19 meV per cation) lower in r²SCAN+rVV10, at the same lattice. Of the 96 bonds that that one's middle has as cut, it has broken 10, and it has made 0 new. As vectors they lie 0.44 Å from the crystal's, and have 134% of the differences between their lengths. The coordination there is 6.1. So it has left its phase, as it was cut. Of the compound's crystals that we calculated, each turned and strained to fit, the nearest to its middle is tetragonal (P4₂/nmc), with the atoms a root-mean-square 0.32 Å off, and the next is non-polar orthorhombic (Pbcn), at 0.37 Å. That is no close fit.", "energies": {"about": "The film's energy over that of its crystal and the gases, for the area of its two faces, so it's their mean. The cell takes up 2 NH3 and gives off 2 H2O, as free molecules at 0 K.", "surface_energy_J_per_m2": {"r²SCAN+rVV10": 2.337, "r²SCAN": 2.096, "PBEsol": 1.918, "LDA": 2.184, "one-shot HSE06": 1.914, "HSE06": 1.912, "spread_as_percent_of_the_main_value": 18}, "the_compound's_usual_phase": "monoclinic (P2₁/c)", "the_film's_energy_over_that_phase's_crystal_and_the_gases_meV_per_cation": {"r²SCAN+rVV10": 763.6, "r²SCAN": 713.6, "PBEsol": 655.5, "LDA": 709.6, "one-shot HSE06": 673.5, "HSE06": 671.9}, "its_own_crystal's_part_of_that_meV_per_cation": {"r²SCAN+rVV10": 94.9, "r²SCAN": 114.1, "PBEsol": 106.6, "LDA": 84.7, "one-shot HSE06": 125.9, "HSE06": 124.8}, "coverage": "2.73 × (O replaced by NH) per nm²", "energy_of_the_change_from_the_bare_film_eV": {"for": "each (O replaced by NH)", "r²SCAN+rVV10": 1.289, "r²SCAN": 1.306, "PBEsol": 1.148, "LDA": 1.257, "one-shot HSE06": 1.197, "HSE06": 1.188, "methods_agree_on_the_sign": "yes"}}, "r²SCAN+rVV10_stress": {"about": "The film's stress beyond its crystal's, as the mean of its two faces. It's positive where a face would shrink, and x is along the cell's first axis.", "surface_stress_N_per_m": {"xx": -2.9, "yy": 7.94, "xy": -0.01}}, "levels_eV": {"the_top's_vacuum_over_the_bottom's": {"r²SCAN+rVV10": 0.0, "r²SCAN": 0.0, "PBEsol": 0.0, "LDA": 0.0, "HSE06": 0.0}, "about_the_edges": "Against the vacuum beside each face. The film's own edges are its last filled and first empty levels, wherever in the film they lie. The crystal's edges are those of the bulk, placed by the mean potential at the middle layers' cations, so they leave out surface states and confinement.", "the_film's_own_edges": {"r²SCAN+rVV10": {"top": {"ionisation_energy": 5.95, "electron_affinity": 1.81}, "bottom": {"ionisation_energy": 5.95, "electron_affinity": 1.81}, "gap": 4.14}, "one-shot HSE06": {"top": {"ionisation_energy": 6.65, "electron_affinity": 1.34}, "bottom": {"ionisation_energy": 6.65, "electron_affinity": 1.34}, "gap": 5.31}, "HSE06": {"top": {"ionisation_energy": 6.56, "electron_affinity": 1.36}, "bottom": {"ionisation_energy": 6.57, "electron_affinity": 1.36}, "gap": 5.21}}, "the_crystal's_edges": {"r²SCAN+rVV10": {"top": {"ionisation_energy": 6.59, "electron_affinity": 1.78}, "bottom": {"ionisation_energy": 6.6, "electron_affinity": 1.78}, "gap": 4.82}, "one-shot HSE06": {"top": {"ionisation_energy": 7.3, "electron_affinity": 1.26}, "bottom": {"ionisation_energy": 7.3, "electron_affinity": 1.27}, "gap": 6.04}, "HSE06": {"top": {"ionisation_energy": 7.21, "electron_affinity": 1.27}, "bottom": {"ionisation_energy": 7.21, "electron_affinity": 1.27}, "gap": 5.94}}}, "r²SCAN+rVV10_structure": {"about": "Coordinations are Hoppe's effective ones, with their weighted bond lengths. An anion's charge is Bader's, with its hydrogens'. A face's anions are those down to 1.2 Å under its outer layer of cations.", "space_group_within_0.05_A": "P2_1", "its_cut_leaves_two_like_faces": true, "the_crystal": {"coordination": 6.7, "bond_A": 2.15, "bader_charge_e": 2.68, "anions": ["8 O on 4 cations at 2.22 Å, -1.34 e"]}, "layers_of_cations_from_the_top": {"coordination": [5.3, 6.3, 6.9, 6.4, 6.4, 6.8, 6.2, 5.3], "bond_A": [2.107, 2.131, 2.17, 2.135, 2.136, 2.169, 2.131, 2.106], "bader_charge_e": [2.57, 2.62, 2.67, 2.68, 2.68, 2.67, 2.62, 2.57]}, "spacings_between_them_A": [1.526, 1.907, 1.822, 1.806, 1.821, 1.909, 1.526], "their_changes_from_the_crystal's_percent": [-15.7, 5.4, 0.6, -0.2, 0.6, 5.4, -15.7], "each_face's_anions_and_any_foreign_ones_inside": {"top": ["3 O on 3 cations at 2.15 Å, -1.33 e", "1 OH on 1 cation at 2.15 Å, -0.73 e"], "bottom": ["3 O on 3 cations at 2.15 Å, -1.33 e", "1 OH on 1 cation at 2.14 Å, -0.73 e"], "inside": ["2 N on 4 cations at 2.13 Å, -1.64 e"]}, "cell_A": [[5.062, 0.0, 0.0], [0.0, 7.243, 0.0], [0.0, 0.0, 28.5]], "fractional_positions": {"H": "0.3443 0.6189 0.7547; 0.8449 0.7643 0.2453", "O": "0.1541 0.6167 0.7508; 0.7234 0.0842 0.7318; 0.1976 0.0718 0.7212; 0.7106 0.5852 0.7191; 0.2455 0.3678 0.6708; 0.2147 0.7886 0.6618; 0.7180 0.8622 0.6585; 0.2808 0.0975 0.6066; 0.7881 0.5950 0.6006; 0.2841 0.5460 0.5906; 0.8103 0.0628 0.5820; 0.2873 0.8426 0.5406; 0.7762 0.3525 0.5366; 0.2728 0.2948 0.5273; 0.7824 0.7895 0.5255; 0.2823 0.5943 0.4748; 0.7734 0.0891 0.4730; 0.2767 0.0315 0.4637; 0.7875 0.5415 0.4596; 0.3105 0.3212 0.4182; 0.7845 0.8381 0.4096; 0.2882 0.7889 0.3996; 0.7809 0.2862 0.3935; 0.2187 0.5218 0.3417; 0.7155 0.5953 0.3385; 0.7466 0.0158 0.3292; 0.2115 0.7987 0.2811; 0.6983 0.3121 0.2790; 0.2241 0.2997 0.2684; 0.6548 0.7665 0.2492", "Zr": "0.9444 0.3264 0.7165; 0.5241 0.5760 0.6549; 0.0226 0.8323 0.5947; 0.5270 0.0731 0.5312; 0.0272 0.3110 0.4690; 0.5229 0.5518 0.4055; 0.0248 0.8080 0.3453; 0.4450 0.0575 0.2837", "Hf": "0.9579 0.8408 0.7159; 0.4734 0.0913 0.6704; 0.0107 0.3206 0.5967; 0.5222 0.5707 0.5324; 0.0224 0.8133 0.4678; 0.5111 0.0634 0.4035; 0.9744 0.2927 0.3298; 0.4589 0.5432 0.2843", "N": "0.7446 0.3050 0.6554; 0.2457 0.0789 0.3448"}}, "notes_on_the_results": {"doubts": ["No barrier towards the lower film was calculated, so this one may only rest on a shoulder on the way there.", "The bare film leaves this phase, so the energy of the change from it includes that, and is only rough. "]}, "run_times": ["a crystal's r²SCAN+rVV10 relaxation in VASP, with steps from PET-MAD, 5 runs (12 to 24 atoms): 246 to 776 s each on 16 vCPUs (AMD EPYC, Intel Xeon).", "a search of the faces with the learned potential PET-MAD, 5 runs (48 to 50 atoms): 208 to 272 s each on 16 vCPUs (Intel Xeon).", "a film's r²SCAN+rVV10 relaxation in VASP, with steps from PET-MAD, 23 runs (48 to 50 atoms): 244 to 2,304 s each on 16 vCPUs (AMD EPYC, Intel Xeon).", "relaxations with the learned potential PET-MAD, 7 runs (48 to 50 atoms): 31 to 162 s each on 8 vCPUs (AMD EPYC, Intel Xeon).", "a film's single points in VASP, in r²SCAN+rVV10, r²SCAN, PBEsol and the LDA, with Bader's charges by critic2, 2 runs (48 to 50 atoms): 567 to 660 s each on 16 vCPUs (AMD EPYC, Intel Xeon).", "a film's one-shot HSE06 single point in VASP, after one in r²SCAN+rVV10, 2 runs (48 to 50 atoms): 720 to 950 s each on 16 vCPUs (Intel Xeon).", "a film's HSE06 single point in VASP, after one in r²SCAN+rVV10, 2 runs (48 to 50 atoms): 4,215 to 4,397 s each on 32 vCPUs (AMD EPYC, Intel Xeon).", "a crystal's single points in VASP, in r²SCAN+rVV10, r²SCAN, PBEsol and the LDA, with Bader's charges by critic2 (12 atoms): 160 s on 8 vCPUs (Intel Xeon).", "a crystal's one-shot HSE06 single point in VASP, after one in r²SCAN+rVV10, 3 runs (12 atoms): 203 to 254 s each on 8 vCPUs (AMD EPYC).", "a crystal's HSE06 single point in VASP, after one in r²SCAN+rVV10, 3 runs (12 atoms): 899 to 1,123 s each on 32 vCPUs (AMD EPYC).", "a crystal's single points in VASP, in r²SCAN+rVV10, r²SCAN, PBEsol and the LDA, with Bader's charges by critic2, 2 runs (12 atoms): 192 to 322 s each on 16 vCPUs (AMD EPYC).", "a molecule's r²SCAN+rVV10 relaxation in VASP, and its single points in the other functionals, 2 runs (3 to 4 atoms): 344 to 457 s each on 16 vCPUs (AMD EPYC, Intel Xeon)."]}